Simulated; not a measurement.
{"formula": "TiPtGe", "space_group": "Pnma", "property": "optical response and colour of a metal", "method": {"name": "r²SCAN", "program": "dft", "known_error": "In our tests on 21 metals, its reflectance near 633 nm missed the measured one by 4 percentage points in the median, but by 19 to 28 in copper, TiN and AuAl₂, and in an earlier test by 38 in VN."}, "notes": ["The spectrum is that of independent particles, without local fields or spin–orbit coupling. The free electrons' damping isn't calculated, but taken as 0.1 eV. The transitions between bands are smeared by 0.1 eV, and their lifetimes, which would smooth peaks and dips, are left out.", "A reflectance is a flat surface's at normal incidence, and the colour is that of its mirror reflection in daylight. They and ε are means over polarisations. The film is free-standing and has that mean ε, and the sunlight is AM1.5G. The sphere is far smaller than the wavelength, and a value for a range is a mean over photon energy."], "caution": "Some of these results are doubtful; see the notes after them.", "structure": {"cell": {"a": 6.406, "b": 3.88, "c": 7.516}, "sites": [["Ti", "4c", 0.0314, 0.25, 0.1819], ["Pt", "4c", 0.1458, 0.25, 0.5648], ["Ge", "4c", 0.2451, 0.25, 0.8788]], "relaxed_in": "r²SCAN", "starting_structure": "a calculated one from the Materials Cloud three-dimensional crystals database, as copied in the data set Massive Atomic Diversity"}, "values": {"unscreened_plasma_energy_of_free_electrons_eV": null, "polarisation_of_plasmon_and_onset": "none, as they are those of the mean ε", "lowest_plasmon_eV": null, "interband_onset_eV": null, "reflectance_percent": {"450 nm": 49, "550 nm": 51, "633 nm": 53, "650 nm": 53}, "permittivity_at_633_nm": {"ε1": 4.9, "ε2": 23}, "interband_ε2": {"0.5 eV": 39, "0.75 eV": 34, "1 eV": 39, "1.25 eV": 39, "1.5 eV": 33, "2 eV": 22, "3 eV": 14, "5 eV": 11}, "colour_CIELAB": {"L*": 77, "a*": 0, "b*": 3, "C*": 3}, "sunlight_absorbed_by_an_opaque_piece_percent": 45, "daylight_through_a_10_nm_film_percent": 21, "width_of_hyperbolic_range_eV": 0.0, "absorption_of_a_small_sphere_in_water_um2_per_um3": {"400 to 700 nm": 13, "700 to 1350 nm": 3.7}, "mean_interband_ε2_from_800_to_2500_nm": 37}, "ground_state": {"method": "r²SCAN", "program": "dft", "energy_above_hull_meV_per_atom": 131, "magnetic_order": "none"}, "notes_on_the_results": {"notes": ["In this method it is a semimetal, whose few free carriers depend on how the Fermi level is smeared. Their plasma energy comes out about 1.0 eV (0.9 along a, 1.1 along b and 1.0 along c), which is too rough to count as a value, and the plasmon gets none either.", "Up to 8 eV, the mean ε₂ of the transitions between bands has a local peak of 39 at 1.2 eV. It is already over 1 at 0.3 eV, the lowest energy that is looked at, so no onset is given.", "At 633 nm, by axis, ε is 7.7 + 17i along a, −1.5 + 19i along b and 8.5 + 32i along c. Depending on the polarisation, it reflects 46% along a, 54% along b and 58% along c, a contrast of 12 points.", "The absorption of a small sphere of it in water has no strong, clear peak between 0.5 and 5 eV, but rises to 48 μm² per μm³ by 5 eV. The sphere's plasmon needs ε₁ near −3.5 and a small ε₂.", "From 4.14 eV to 5.01 eV, ε₁ is negative for one polarisation and positive for another, and that is the widest of several such stretches. But to count as hyperbolic it has to be larger in size than ε₂ in both, and no such range is 0.05 eV wide. Within that stretch it comes nearest at 4.68 eV, where ε is 2.6 + 11i along a, −2.0 + 11i along b and −0.23 + 10i along c.", "The remaining notes are on the crystal's structure and ground state.", "The crystal lies 131 meV per atom above another structure of this formula, one from the Materials Project in space group F-43m.", "The ground state's bands, in r²SCAN, touch or overlap only slightly, and that functional can close a real gap."]}, "run_times": {"this_property": ["r²SCAN single point with independent-particle optics (12 atoms, 320 k-points, 97 empty bands): 58 min on 4 vCPUs (AMD EPYC)."]}}